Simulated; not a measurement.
{"formula": "Ca2Pd3Ge", "space_group": "R-3m", "property": "surface energy and work function", "of": {"face": "(0 1 -1 2)", "terminations": ["Ca, with 2 Pd at 0.93 Å beneath it as cut", "PdGe, with Ca at 0.98 Å beneath it as cut"]}, "method": {"name": "r²SCAN on a slab", "program": "dft", "known_error": "In our r²SCAN tests, work functions were 0.2 eV too low on average and up to 0.7 (37 faces of 16 crystals), and five elements' mean surface energies within 21% of measurement; compounds' are untested."}, "notes": ["The surface stress is rough: in our test on one face of a metal, it went from 0.8 to 1.9 N/m with the mesh and the thickness.", "The cut breaks 23.8 Ca–Pd (3.00 to 3.22 Å), 10.2 Ca–Ge (3.28 Å), 6.8 Ca–Ca (3.16 to 3.38 Å), 6.8 Pd–Ge (2.62 Å) and 6.8 Pd–Pd (2.81 Å) bonds per nm², for the two new faces together.", "The slab's two sides differ, so its energy and stress are their means, and any pair of numbers is in the order of the terminations.", "The slab is bare and stoichiometric. A learned potential (PET-OMat) chose its cut and starting positions, from which r²SCAN relaxed it, with its middle held. A reconstruction may have been missed, and no other thickness was tried."], "values": {"mean_surface_energy_J_per_m2": 1.06, "work_function_eV": [2.73, 4.02], "mean_tensile_surface_stress_averaged_over_directions_N_per_m": 1.7, "outer_atoms_move_out_from_slab_middle_A": [{"Ca": 0.04}, {"Ge": -0.24, "Pd": -0.15}]}, "structure": {"cell": {"a": 5.614, "c": 12.318}, "sites": [["Ca", "6c", 0, 0, 0.3716], ["Pd", "9d", 0.5, 0, 0.5], ["Ge", "3a", 0, 0, 0]], "relaxed_in": "r²SCAN", "starting_structure": "a calculated one from the Materials Project", "slab": {"atoms": 24, "thickness_A": 15.3, "surface_cell": {"a": 5.23, "b": 5.61, "gamma": 90.0}}}, "ground_state": {"method": "r²SCAN", "program": "dft", "energy_above_hull_meV_per_atom": 0, "magnetic_order": "none"}, "notes_on_the_results": {"notes": ["Another cut of this face gives 1.01 J/m²."]}, "run_times": {"this_property": ["The learned potential PET-OMat, first guess at the structure, which DFT may not use (6 atoms): 4 s on 4 vCPUs (AMD EPYC).", "The learned potential PET-OMat, screening and relaxations of candidate slabs, 4 runs (at most 112 atoms): from 39 s (1 face) to 2.7 min (12 faces) on 16 vCPUs, summing to 4.8 min.", "r²SCAN relaxation in a fixed cell, 6 runs (cell with vacuum): from 33 s (24 atoms, 49 k-points, 5 steps) to 88 s (48 atoms, 28 k-points, 6 steps) on 16 vCPUs, summing to 6.1 min.", "r²SCAN single point, 6 runs: from 26 s (24 atoms, 100 k-points, cell with vacuum) to 79 s (48 atoms, 60 k-points, cell with vacuum) on 16 vCPUs (AMD EPYC), summing to 4.8 min.", "r²SCAN single point, 6 runs: from 28 s (6 atoms, 1,600 k-points) to 5.0 min (48 atoms, 55 k-points, cell with vacuum) on 4 vCPUs, summing to 12 min.", "Together these used 5.0 vCPU-hours.", "These runs were for 6 cuts of its faces together."]}}